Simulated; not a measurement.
{"formula": "Sr2MgPd4Si3", "space_group": "P-4m2", "property": "plasma frequency and Fermi velocity", "method": {"name": "r²SCAN", "program": "The DFT code and BoltzTraP2 26.3.1", "known_error": "In our tests on 28 metals, its plasma frequencies missed the measured ones by 13% in the median and were mostly too high, most of all in the magnets Fe and FeSn, at 1.7 and 2.6 times the measured."}, "notes": ["BoltzTraP2 interpolated the bands from 660 irreducible k-points. The sums over the Fermi surface are at 300 K, without spin–orbit coupling. The plasma frequency is Drude's, unscreened. All electrons are taken to have one mean free path λ, which isn't calculated. Correlations that make electrons heavier are left out."], "structure": {"cell": {"a": 4.341, "c": 10.163}, "sites": [["Sr", "2g", 0, 0.5, 0.255], ["Mg", "1a", 0, 0, 0], ["Pd", "1c", 0.5, 0.5, 0.5], ["Pd", "1d", 0, 0, 0.5], ["Pd", "2g", 0, 0.5, 0.8604], ["Si", "1b", 0.5, 0.5, 0], ["Si", "2g", 0, 0.5, 0.6182]], "relaxed_in": "r²SCAN", "starting_structure": "a calculated one from the Alexandria database"}, "values": {"plasma_frequency_eV": 4.41, "rms_fermi_velocity_1e5_m_per_s": 5.17, "resistivity_times_mean_free_path_1e-16_ohm_m2": 14.1, "lowest_plasma_frequency_eV": 3.58, "highest_plasma_frequency_eV": 4.78, "resistivity_times_mean_free_path_along_best_axis_1e-16_ohm_m2": 11.7, "resistivity_times_mean_free_path_along_worst_axis_1e-16_ohm_m2": 24.0}, "ground_state": {"method": "r²SCAN", "program": "dft", "energy_above_hull_meV_per_atom": 33, "magnetic_order": "none"}, "notes_on_the_results": {"notes": ["The plasma frequency is 4.78 eV in the ab plane and 3.58 along c, with a root mean square of 4.41. On their own k-mesh, these sums have 0.53 states per eV and atom at the Fermi level.", "The resistivity times λ is 11.7 × 10⁻¹⁶ Ω m² in the ab plane and 24.0 along c, with a harmonic mean of 14.1."]}, "run_times": {"this_property": ["r²SCAN single point with band energies (10 atoms, 256 k-points, bands at 50 k-points): 17 s on 4 vCPUs (AMD EPYC).", "r²SCAN single point with band energies, 6 runs (10 atoms, 256 k-points): from 14 s (bands at 126 k-points) to 24 s (bands at 660 k-points) on 16 vCPUs (AMD EPYC), summing to 1.9 min.", "BoltzTraP2, band interpolation and Boltzmann transport, 4 runs (10 atoms, 7 bands): from 6 s (126 irreducible k-points) to 8 s (660 irreducible k-points) on 4 vCPUs (AMD EPYC), summing to 27 s.", "Together these used 34 vCPU-minutes."]}}